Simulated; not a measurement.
{"formula": "Mg3TcN4", "space_group": "Pmn2_1", "property": "a calculation that gave no result", "of": {"calculation": "magnetocrystalline anisotropy", "settings": {"functional": "r2SCAN", "self-consistent": false}}, "method": {"name": "magnetocrystalline anisotropy, for the crystal as relaxed in r²SCAN", "program": "dft"}, "notes": ["The remaining notes are on the crystal's structure and ground state.", "r²SCAN can give a metal moments that are too large, or that the real one lacks, and can choose the wrong order."], "structure": {"cell": {"a": 6.708, "b": 5.8, "c": 5.246}, "sites": [["Mg", "2a", 0, 0.1566, 0], ["Mg", "4b", 0.2475, 0.3322, 0.4992], ["Tc", "2a", 0, 0.8289, 0.4916], ["N", "2a", 0, 0.1342, 0.5974], ["N", "2a", 0, 0.8218, 0.1404], ["N", "4b", 0.2304, 0.6801, 0.5981]], "relaxed_in": "r²SCAN", "starting_structure": "a calculated one from the Open Quantum Materials Database"}, "ground_state": {"method": "r²SCAN", "program": "dft", "energy_above_hull_meV_per_atom": 3, "magnetic_order": "ferromagnetic"}, "notes_on_the_results": {"notes": ["The anisotropy is not settled, since the spins' response to spin–orbit coupling could not be solved."]}, "run_times": {"this_calculation": ["r²SCAN single point with force-theorem magnetic anisotropy, stopped by an error (16 atoms, 216 k-points, spin-polarised): 2.0 min on 16 vCPUs (Intel Xeon)."]}}